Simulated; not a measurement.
{"formula": "LaZnGa4", "space_group": "P6/mmm", "property": "orbital make-up of the electronic states", "method": {"name": "r²SCAN, with Löwdin's projections of the states", "program": "our DFT code", "known_error": "In our tests on 61 crystals, our DFT code and VASP agreed within 0.05 eV on a centre and 1 point on a share nine times in ten, but another choice of orbitals often changes a share by 10 to 60% of itself, and typically moves a centre by 0.1 eV, or by 0.3 for an early metal's d and 0.7 for a metal's p."}, "notes": ["Our DFT code projects the states on free atoms' orbitals, made orthogonal by Löwdin's method, and our own script averages over energy, so counts and shares are approximate.", "A shell's centre is the mean energy of the middle 80% of its filled states, over all its element's atoms, and its marks are the means around their 10% and 90% points. Its count includes its share of the bonds, so a formally empty shell has one too.", "In our tests against measurement (in arXiv:1505.05245 and arXiv:2007.11150), r²SCAN put the d states of Zn and Cd 1.6 to 3.2 eV too high.", "Energies are from the Fermi level, and states are counted down to −12 eV, or −17 for La 5d, Zn 3d, Ga 4s and Ga 4p. A shell may have gaps between its marks, so its centre is a mean and needn't be a level. Weight in a distant band can pull a mark far out, and the centre too.", "Densities of states are of both spins, and are converged to about 5%, except beside narrow peaks and in dips. Those at the Fermi level are averaged over about 0.1 eV, so beside a steep edge they take in its tail.", "The rest of the states lies in shells that aren't named, such as most elements' outer s, or in no orbital, as between the atoms. Most metals' empty p shells aren't projected on, so their neighbours' counts and shares take in part of that weight.", "The d shell of La is wide enough to take in part of the neighbours' states, so its weight in the filled states and at the Fermi level can be too high.", "The f shell of La is empty in the free atom, so its count is mixed in from other states, and its weight in the filled states and at the Fermi level depends much on the projection."], "structure": {"cell": {"a": 4.48, "c": 6.782}, "sites": [["La", "1a", 0, 0, 0], ["Zn", "1b", 0, 0, 0.5], ["Ga", "4h", "1/3", "2/3", 0.2973]], "relaxed_in": "r²SCAN", "starting_structure": "a calculated one from the Open Quantum Materials Database"}, "values": {"filled_shells": {"La 5d": {"electrons_per_atom": 2.3, "centre_eV": -2.31, "lower_mark_eV": -6.8, "upper_mark_eV": -0.4}, "La 4f": {"electrons_per_atom": 0.2, "centre_eV": -1.52, "lower_mark_eV": -4.6, "upper_mark_eV": -0.2}, "Zn 3d": {"electrons_per_atom": 10.0, "centre_eV": -7.53, "lower_mark_eV": -7.9, "upper_mark_eV": -7.0}, "Ga 4s": {"electrons_per_atom": 1.1, "centre_eV": -6.29, "lower_mark_eV": -9.8, "upper_mark_eV": -1.8}, "Ga 4p": {"electrons_per_atom": 2.2, "centre_eV": -3.41, "lower_mark_eV": -8.3, "upper_mark_eV": -0.6}}, "states_at_the_fermi_level_per_eV_per_atom": 0.32, "mean_states_per_eV_per_atom_in_ranges_from_the_fermi_level": {"−1.5 to 0 eV": 0.43, "−0.3 to 0 eV": 0.37, "0 to 0.3 eV": 0.29, "0 to 1.5 eV": 0.42}, "shares_at_the_fermi_level_percent": {"Ga 4p": 47, "La 5d": 28, "Ga 4s": 11, "La 4f": 3, "Zn 3d": 1, "the rest": 9}, "states_at_the_fermi_level_per_eV_per_atom_of_its_element": {"La 5d": 0.55, "La 4f": 0.063, "Zn 3d": 0.012, "Ga 4s": 0.055, "Ga 4p": 0.23}}, "ground_state": {"method": "r²SCAN", "program": "our DFT code", "energy_above_hull_meV_per_atom": 92, "magnetic_order": "none"}, "notes_on_the_results": {"notes": ["Within 1.5 eV of the Fermi level the density of states, per eV and atom and averaged over about 0.1 eV, is highest (0.68) at +0.80 eV. Within 1.5 eV of the Fermi level it is lowest (0.18) at +0.45 eV."]}, "run_times": {"this_property": ["Our DFT code, r²SCAN single point with density of states (6 atoms, 486 k-points, 2,890-point k-mesh for the density of states): 27 s on 4 vCPUs (AMD EPYC)."]}}